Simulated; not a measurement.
{"formula": "Cs2HgCl4", "space_group": "Pnma", "property": "Bader charges", "method": {"name": "r²SCAN+rVV10, with Bader's analysis of the density", "program": "our DFT code", "known_error": "In our tests on over 100 crystals, our DFT code's and VASP's mean charges of an element differed by 0.01 e in the median, and by about 0.3 e at most, in perchlorates, where our DFT code's match a calculation with all the electrons."}, "notes": ["A Bader charge is not an oxidation state: in a salt it's usually smaller, and in an alloy it also counts how the atoms share the space.", "Our own script averages the atoms' charges, and gives any maximum of the density on a bond between two like atoms of a non-metal or metalloid to those atoms.", "The values leave out spin–orbit coupling.", "The remaining notes are on the crystal's structure and ground state.", "The gap of a halide in r²SCAN+rVV10 is typically 25 to 35% too narrow, by our tests."], "values": {"mean_charges_e": {"Cs": 0.88, "Hg": 0.83, "Cl": -0.65}, "mean_basin_volumes_Å3": {"Cs": 38.7, "Hg": 24.4, "Cl": 34.7}}, "structure": {"cell": {"a": 9.87, "b": 7.431, "c": 13.136}, "sites": [["Cs", "4c", 0.0187, 0.25, 0.1714], ["Cs", "4c", 0.3848, 0.25, 0.9145], ["Hg", "4c", 0.2877, 0.25, 0.577], ["Cl", "4c", 0.0351, 0.25, 0.9024], ["Cl", "4c", 0.1778, 0.25, 0.4036], ["Cl", "8d", 0.1729, 0.517, 0.6545]], "relaxed_in": "r²SCAN+rVV10", "starting_structure": "a calculated one from the Materials Project"}, "ground_state": {"method": "r²SCAN+rVV10", "program": "our DFT code", "energy_above_hull_meV_per_atom": 17, "magnetic_order": "none"}, "notes_on_the_results": {"notes": ["The remaining notes are on the crystal's structure and ground state.", "The crystal lies 17 meV per atom above another structure of this formula, one built by analogy with a form of Cs₂CdCl₄, in space group I4/mmm."]}, "run_times": {"this_property": ["Our DFT code, r²SCAN+rVV10 single point with Bader charges (28 atoms, 54 k-points): 32 s on 16 vCPUs (AMD EPYC)."]}}